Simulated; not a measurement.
{"formula": "Cr3Rh4Si", "space_group": "I4/mmm", "property": "Bader charges", "method": {"name": "r²SCAN, with Bader's analysis of the density", "program": "our DFT code", "known_error": "In our tests on over 100 crystals, our DFT code's and VASP's mean charges of an element differed by 0.01 e in the median, and by about 0.3 e at most, in perchlorates, where our DFT code's match a calculation with all the electrons."}, "notes": ["Sites are numbered by element in the order of the structure's list, and are given only where an element's atoms differ by 0.05 e or more.", "A Bader charge is not an oxidation state: in a salt it's usually smaller, and in an alloy it also counts how the atoms share the space.", "Our own script averages the atoms' charges, and gives any maximum of the density on a bond between two like atoms of a non-metal or metalloid to those atoms.", "Electrons between the atoms, as in an electride, count as an atom's unless the density has a maximum there.", "The remaining notes are on the crystal's structure and ground state.", "r²SCAN can give a metal moments that are too large, or that the real one lacks, and can choose the wrong order.", "r²SCAN's large moments on Cr made several metals' volumes over 5% too large in our tests."], "values": {"mean_charges_e": {"Cr": 0.89, "Rh": -0.79, "Si": 0.5}, "charges_of_unlike_sites_e": {"Cr1": 1.0, "Cr2": 0.84}, "mean_basin_volumes_Å3": {"Cr": 10.2, "Rh": 16.4, "Si": 10.9}}, "structure": {"cell": {"a": 3.921, "c": 13.932}, "sites": [["Cr", "2a", 0, 0, 0], ["Cr", "4e", 0, 0, 0.2511], ["Rh", "8g", 0, 0.5, 0.1164], ["Si", "2b", 0, 0, 0.5]], "relaxed_in": "r²SCAN", "starting_structure": "a calculated one from the Alexandria database"}, "ground_state": {"method": "r²SCAN", "program": "our DFT code", "energy_above_hull_meV_per_atom": 0, "magnetic_order": "antiferromagnetic"}, "run_times": {"this_property": ["Our DFT code, r²SCAN single point with Bader charges (16 atoms, 400 k-points, spin-polarised): 31 s on 16 vCPUs (Intel Xeon)."]}}